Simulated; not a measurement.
{"material": "amorphous Hf₈₂La₁₈ oxynitride with 32% N", "family": "amorphous high-κ oxides", "design": {"base": "Hf", "second": "La", "second_percent": 18, "third": null, "third_percent": 0, "fourth": null, "fourth_percent": 0, "nitrogen": 32}, "nominal_atomic_percent": {"Hf": 30.98, "La": 6.8, "N": 19.91, "O": 42.31}, "method": "One cell of this glass, which learned potentials quenched from the melt and DFT then relaxed. One cell's values scatter about the glass's. Springs kept the hot anions from pairing. So fast a quench leaves more disorder than a real glass has, and the composition may really crystallise or unmix. VASP then calculated the cells in r²SCAN+rVV10 at one k-point, without spin. A cell counts as relaxed if no force is over 0.15 eV/Å. A learned potential proposes how the ions follow a strain or a field, and directions in which it slides are pinned. That can leave one cell's modulus a fifth too high. The moduli are Voigt's averages, an upper bound. Neighbours are counted within 1.32 times the cation's usual distance to its three nearest anions, and their means are over the cations. The mean bond length averages each kind of bond's median. The formation energy is from the elements' crystals and molecules, whose runs had their own cutoff and k-meshes, with no correction. The electrons' responses are plain r²SCAN's. The spectrum is of independent electrons on a finer mesh, with the empty bands raised by HSE06's shift. Tauc's line is fitted where α is 30,000 to 200,000 per cm, and no gap is given where it ends well below the cells' lowest transitions. The index is at 633 nm, from ε∞ in a finite field, with that spectrum's dispersion.", "check_against_measurements": {"summary": "Against measurements on dense films and bulk glasses of oxides and oxynitrides, this method's mean error, and its root-mean-square error in a change, were: density 1% low and 5% (45 cases); Young's modulus 18% low and 21% (29 cases); index 1% high and 3% (34 cases); dielectric constant κ 3% low and 37% (76 cases); Tauc gap 13% low and 23% (31 cases, and 1 with no value). Over amorphous materials of all sorts, they were 1% high and 2% for 50 bond lengths, and 1% high and 13% for 53 coordination numbers. No formation energy or thermal conductivity was compared.", "properties": {"density": {"bar": "met", "least_change_taken_as_resolved": "12%"}, "Young's modulus": {"bar": "missed, with an error in a change of 21% (23% among films), against a bar of 11% and 64% for predicting no change", "least_change_taken_as_resolved": "26%"}, "refractive index": {"bar": "missed, with an error in a change of 4.1% among films, against a bar of 3.5% and 19% for predicting no change", "least_change_taken_as_resolved": "7%"}, "dielectric constant κ": {"bar": "missed, with an error in a change of 37% (45% among films), against a bar of 15% and 90% for predicting no change", "least_change_taken_as_resolved": "57%"}, "Tauc gap": {"bar": "missed, with an error in a change of 23%, against a bar of 9% and 39% for predicting no change", "least_change_taken_as_resolved": "26%"}, "mean bond length": {"bar": "missed, with an error in a change of 2.7% among films, against a bar of 2% and 22% for predicting no change", "least_change_taken_as_resolved": "4%"}, "mean coordination number": {"bar": "missed, with an error in a change of 13% (15% among films), against a bar of 10% and 69% for predicting no change", "least_change_taken_as_resolved": "17%"}}}, "atoms_in_the_cell": {"Hf": 30, "La": 7, "N": 19, "O": 42}, "density_g_per_cm3": 9.083, "youngs_modulus_gpa": 138.924, "mean_coordination": 6.027, "mean_bond_length_angstrom": 2.205, "formation_energy_ev_per_atom": -3.095, "bulk_modulus_gpa": 121.377, "shear_modulus_gpa": 53.055, "failures": [], "structure_from_the_learned_potential": {"cubic_cell_side_angstrom": 10.987, "positions_angstrom": {"Hf": [[5.046, 3.077, 2.505], [3.734, 6.744, 0.831], [7.991, 10.362, 9.499], [3.473, 8.153, 4.508], [2.987, 3.524, 5.888], [0.09, 2.394, 10.884], [10.315, 0.243, 2.997], [5.421, 1.558, 10.181], [7.56, 0.124, 1.86], [10.548, 8.345, 1.908], [4.741, 0.116, 4.589], [7.681, 2.362, 4.32], [2.312, 4.633, 2.864], [6.258, 8.098, 6.423], [3.187, 3.974, 10.9], [5.311, 9.183, 1.085], [4.363, 9.701, 9.097], [0.819, 9.77, 9.901], [0.755, 4.175, 8.016], [1.026, 6.201, 5.139], [8.279, 10.518, 6.16], [10.942, 2.625, 5.305], [2.62, 1.193, 8.411], [0.212, 5.536, 10.904], [8.619, 4.925, 5.938], [8.883, 2.299, 7.654], [9.289, 7.965, 4.556], [9.556, 5.066, 2.805], [7.821, 7.216, 0.544], [5.777, 2.004, 7.076]], "La": [[7.849, 3.641, 0.108], [2.66, 7.227, 8.003], [0.948, 10.208, 5.77], [6.126, 6.195, 3.377], [5.903, 5.237, 8.443], [9.634, 7.627, 8.238], [2.46, 0.415, 1.945]], "N": [[7.44, 3.258, 6.433], [10.213, 4.084, 0.981], [10.726, 9.373, 3.709], [7.529, 8.855, 5.065], [1.303, 3.805, 10.016], [4.871, 0.597, 8.423], [1.594, 2.349, 7.013], [1.191, 4.119, 4.497], [2.497, 10.058, 8.438], [2.048, 5.227, 6.869], [9.337, 3.563, 4.219], [1.994, 5.703, 0.938], [9.707, 1.102, 6.238], [1.93, 7.985, 5.837], [8.495, 0.564, 3.668], [10.094, 3.835, 6.896], [9.886, 9.873, 9.341], [10.866, 6.597, 3.177], [7.049, 9.172, 10.95]], "O": [[6.527, 0.845, 5.452], [5.973, 10.176, 2.694], [2.669, 6.356, 3.844], [0.353, 1.312, 1.546], [7.404, 6.351, 6.962], [4.354, 5.065, 1.935], [0.79, 1.072, 4.214], [2.741, 2.936, 1.614], [6.987, 2.114, 2.222], [10.601, 5.581, 8.965], [6.341, 3.883, 3.827], [2.959, 10.172, 4.03], [3.749, 3.713, 4.023], [4.073, 5.623, 10.04], [9.913, 7.164, 0.228], [7.517, 9.208, 7.814], [5.27, 3.192, 0.446], [7.56, 5.839, 10.015], [5.852, 7.128, 1.138], [4.988, 6.923, 5.291], [3.577, 2.428, 9.683], [9.521, 2.417, 9.634], [9.87, 9.18, 6.292], [6.484, 2.935, 9.003], [4.773, 9.418, 5.681], [10.128, 6.564, 5.998], [4.621, 3.71, 7.094], [7.578, 0.716, 7.884], [4.385, 1.26, 2.952], [4.028, 1.494, 5.877], [3.956, 8.148, 2.402], [1.265, 0.899, 9.934], [3.847, 8.418, 10.66], [8.552, 7.962, 2.381], [0.88, 7.887, 9.204], [8.287, 6.067, 4.265], [1.054, 9.395, 0.878], [4.958, 8.031, 8.116], [7.298, 0.935, 10.836], [9.379, 10.355, 1.386], [4.504, 10.87, 0.116], [7.854, 5.388, 1.71]]}}, "structure_relaxed_by_dft": {"cubic_cell_side_angstrom": 10.992, "positions_angstrom": {"Hf": [[5.0, 3.125, 2.511], [3.726, 6.787, 0.831], [8.086, 10.451, 9.623], [3.461, 8.167, 4.569], [3.031, 3.458, 5.852], [0.048, 2.348, 10.916], [10.317, 0.12, 2.802], [5.361, 1.599, 10.15], [7.5, 0.258, 1.806], [10.813, 8.025, 1.995], [4.83, 0.074, 4.558], [7.68, 2.35, 4.291], [2.25, 4.7, 2.879], [6.25, 8.115, 6.471], [3.182, 4.002, 10.927], [5.322, 9.215, 1.115], [4.371, 9.712, 9.08], [0.824, 9.729, 9.962], [0.771, 4.089, 8.007], [1.042, 6.152, 5.232], [8.269, 10.519, 6.269], [10.946, 2.57, 5.234], [2.579, 1.159, 8.466], [0.193, 5.489, 10.844], [8.631, 4.911, 5.903], [8.909, 2.293, 7.642], [9.216, 7.992, 4.552], [9.501, 5.016, 2.764], [7.854, 7.237, 0.56], [5.784, 2.031, 7.056]], "La": [[7.804, 3.657, 0.053], [2.638, 7.194, 8.091], [0.885, 10.211, 5.776], [6.063, 6.179, 3.391], [5.881, 5.279, 8.422], [9.597, 7.603, 8.239], [2.49, 0.429, 1.991]], "N": [[7.459, 3.25, 6.419], [10.143, 4.045, 0.943], [10.71, 9.268, 3.639], [7.498, 8.904, 5.091], [1.269, 3.752, 10.043], [4.814, 0.626, 8.397], [1.606, 2.261, 7.004], [1.262, 4.026, 4.551], [2.469, 10.015, 8.472], [2.062, 5.176, 6.899], [9.333, 3.57, 4.22], [1.948, 5.77, 0.912], [9.716, 1.053, 6.259], [1.903, 7.968, 5.891], [8.555, 0.588, 3.565], [10.115, 3.807, 6.855], [9.934, 9.826, 9.282], [0.023, 6.328, 3.177], [7.1, 9.251, 0.054]], "O": [[6.594, 0.825, 5.451], [5.936, 10.245, 2.738], [2.664, 6.387, 3.891], [0.471, 1.373, 1.6], [7.416, 6.367, 6.937], [4.316, 5.115, 1.892], [0.696, 0.97, 4.154], [2.781, 3.008, 1.663], [6.958, 2.186, 2.228], [10.651, 5.569, 8.897], [6.355, 3.902, 3.846], [2.994, 10.175, 4.057], [3.788, 3.86, 4.023], [4.053, 5.652, 10.027], [9.951, 7.115, 0.261], [7.503, 9.231, 7.906], [5.237, 3.217, 0.445], [7.613, 5.942, 9.972], [5.88, 7.186, 1.15], [4.994, 6.946, 5.324], [3.521, 2.449, 9.704], [9.506, 2.343, 9.625], [9.847, 9.158, 6.272], [6.446, 2.986, 8.988], [4.769, 9.442, 5.758], [10.12, 6.554, 5.963], [4.637, 3.739, 7.088], [7.574, 0.728, 7.937], [4.383, 1.31, 2.993], [4.127, 1.56, 5.775], [3.987, 8.145, 2.445], [1.246, 0.847, 9.995], [3.876, 8.472, 10.683], [8.751, 7.938, 2.366], [0.902, 7.814, 9.366], [8.279, 6.084, 4.223], [1.03, 9.415, 0.982], [4.954, 7.989, 8.152], [7.227, 1.059, 10.816], [9.298, 10.822, 1.045], [4.528, 10.904, 0.111], [7.793, 5.409, 1.67]]}}, "run_times": ["melt and quench on the learned potential PET-MAD-S 1.6 (with VASP's single points, to correct its pressure), 6 runs (95 to 103 atoms): 4,774 to 10,873 s each on 4 vCPUs (AMD EPYC).", "r²SCAN+rVV10 relaxation in VASP, 6 runs (95 to 103 atoms): 472 to 3,443 s each on 16 vCPUs (AMD EPYC).", "r²SCAN response to a field in VASP, 4 runs (95 to 103 atoms): 1,804 to 2,807 s each on 16 vCPUs (AMD EPYC).", "r²SCAN+rVV10 force constants in VASP, 4 runs (95 to 103 atoms): 1,142 to 1,555 s each on 16 vCPUs (AMD EPYC).", "r²SCAN+rVV10 elastic constants in VASP, 6 runs (95 to 103 atoms): 1,685 to 6,091 s each on 16 vCPUs (AMD EPYC, Intel Xeon).", "HSE06 levels in VASP, 4 runs (95 to 103 atoms): 239 to 524 s each on 16 vCPUs (AMD EPYC).", "r²SCAN optical spectrum in VASP, 4 runs (95 to 103 atoms): 1,038 to 1,326 s each on 16 vCPUs (AMD EPYC)."]}